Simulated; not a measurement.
{"formula": "PbZrO3", "space_group": "Pbam", "property": "a dopant's or impurity's charge states, levels and formation energy", "of": {"defect": "K on Pb's site", "site": ["Pb", "4h", 0.1936, 0.1242, 0.5]}, "series": ["Guests on Pb's site in PbZrO3 (Pbam)", "K on Pb's site in different crystals"], "results": {"r²SCAN": {"method": {"name": "r²SCAN supercell at one k-point, searched from several starting structures in PBEsol, with more supplied afterwards, corrected for its size, and set against HSE06's band edges, with the energies of the states that are stable or nearly so from a larger supercell of 160 atoms", "program": "VASP 6.6.1 for the supercells and the alignment of the band edges, and our DFT code for the host's permittivities, gap in HSE06 and competing phases, with our own scripts for the search, the relaxations and the size correction", "known_error": "As it's run here, 23 levels of single acceptors were 0.20 eV from measured ones on average, or 48% of their mean depth, and mostly too deep. It gave no value for 1 more, which may be the harder ones. The tests of the method as it's run here weren't blind: the calculation, and our rules for which values count, were refined after results on those cases had been seen, though nothing was fitted to them. With earlier builds and no larger supercell, a blind test missed our pass mark on 15 acceptors, whose depths were 0.20 eV from measured ones on average (75% of the mean depth), and mostly too large. Formation energies were checked only for 8 interstitial 3d metals in Si, and were 0.43 eV (16%) from measured ones on average, and mostly too low.", "formation_energies": "They are VASP's, all shifted by under 0.01 eV, which is our DFT code's difference from it on single points at a charge of −1, each with its own elements. That is because VASP's PAW files here are lighter."}, "values": {"host_band_gap_in_HSE06_eV": 3.85, "stable_charges": [1, -1], "further_charges_may_be_stable": true, "transition_levels": [{"charges": "+1/-1", "above_valence_band_eV": 0.44, "below_conduction_band_eV": 3.42}], "formation_energy_with_fermi_level_at_valence_band_top_eV": {"+1": 0.27, "-1": 1.15}, "formation_energy_with_fermi_level_in_mid_gap_eV": -0.78, "growth_for_these_energies": {"favours_the_defect": "most", "chemical_potentials_from_elements_at_0_K_eV": {"K": -2.17, "Pb": -1.39}, "in_equilibrium_with": ["the phases into which the crystal would decompose, in its place", "O₂ gas at 1000 K and 1 bar", "solid PbO from the Materials Project", "solid K₄Zr₅O₁₂ from the Materials Project", "solid ZrO₂ from the Materials Project"]}}, "bader_charges": {"method": "Bader's partition of r²SCAN's density in our DFT code, on VASP's structures and spins, in units of e. They are usually much smaller than formal charges.", "by_the_cell's_charge": {"+1": {"guest": 0.84, "atom_that_it_replaces": 1.38, "nearest_neighbours": [{"element": "O", "count": 10, "mean_charge": -1.34, "in_the_perfect_crystal": -1.35}]}, "−1": {"guest": 0.83, "atom_that_it_replaces": 1.38, "nearest_neighbours": [{"element": "O", "count": 11, "mean_charge": -1.35, "in_the_perfect_crystal": -1.35}]}}}, "second_code": {"method": "Our DFT code repeated the stable states in r²SCAN as single points on VASP's structures and spins, with its own PAW files and its own energies of the elements. It then searched each for a lower electronic state, with the spin free and the atoms held. The structures, the band edges, any change in a larger supercell and any hydrogen-like estimate are taken from the first calculation, so those aren't checked.", "levels_above_valence_band": {"(+1/−1)": {"VASP_eV": 0.44, "dft_eV": 0.45, "difference_as_percent_of_the_gap": 0.2}}, "formation_energy_from_the_elements_in_mid_gap": {"VASP_eV": -1.55, "dft_eV": -1.55, "difference_as_percent": 0.1}, "search_by_charge": {"+1": "It found no state more than 0.05 eV lower.", "−1": "It found no state more than 0.05 eV lower."}}}, "HSE06": {"method": {"name": "HSE06 supercell at one k-point, with the atoms relaxed from where r²SCAN left them after a search in PBEsol, and also from where the other hybrid did, and from the structures that were supplied afterwards, and corrected for its size, with r²SCAN's changes of energy in a larger supercell of 160 atoms", "program": "Our DFT code, after the semilocal runs in VASP 6.6.1, with our own scripts for the search, the relaxations and the size correction", "known_error": "As it's run here, 22 levels of single acceptors were 0.12 eV from measured ones on average, or 29% of their mean depth. It gave no value for 2 more, which may be the harder ones. The tests of the method as it's run here weren't blind: the calculation, and our rules for which values count, were refined after results on those cases had been seen, though nothing was fitted to them."}, "values": {"host_band_gap_eV": 3.93, "stable_charges": [3, -1], "further_charges_may_be_stable": true, "transition_levels": [{"charges": "+3/-1", "above_valence_band_eV": 0.39, "below_conduction_band_eV": 3.54}]}}, "DD-RSH-CAM": {"method": {"name": "DD-RSH-CAM supercell at one k-point, with the atoms relaxed from where r²SCAN left them after a search in PBEsol, and also from where the other hybrid did, and from the structures that were supplied afterwards, and corrected for its size, with r²SCAN's changes of energy in a larger supercell of 160 atoms", "program": "Our DFT code, after the semilocal runs in VASP 6.6.1, with our own scripts for the search, the relaxations and the size correction", "known_error": "As it's run here, 20 levels of single acceptors were 0.53 eV from measured ones on average, or 122% of their mean depth, and mostly too deep. We count that as a miss. It gave no value for 4 more, which may be the harder ones. The tests of the method as it's run here weren't blind: the calculation, and our rules for which values count, were refined after results on those cases had been seen, though nothing was fitted to them."}, "values": {"host_band_gap_eV": 4.42, "stable_charges": [3, -1], "transition_levels": [{"charges": "+3/-1", "above_valence_band_eV": 0.67, "below_conduction_band_eV": 3.75}]}}}, "formation_energy_from_the_elements_in_mid_gap": {"about": "The guest comes from its element at 0 K, and any atom that it replaces returns to its own, so no compound limits their chemical potentials. The Fermi level is in the middle of HSE06's gap, and each method has its own lowest charge there. The elements have r²SCAN's structures and magnetic orders in each method, but for weak moments and moves worth under 0.05 eV, and any change that r²SCAN found in a larger supercell is added in each, unless the notes on HSE06 say otherwise. Unless it's noted otherwise, the r²SCAN and rev-vdW-DF2 values are VASP's, shifted by our DFT code's difference from it on single points in r²SCAN. The HSE06 value comes from the same code and supercells as its levels, with no dispersion forces. The rev-vdW-DF2 value comes from single points in VASP on r²SCAN's structures and spins, at each charge within 0.5 eV of the lowest in r²SCAN. HSE06's and rev-vdW-DF2's formation energies haven't been checked against measurements.", "r²SCAN": {"program": "VASP, shifted towards our DFT code", "charge": -1, "energy_eV": -1.55}, "HSE06": {"program": "our DFT code", "charge": -1, "energy_eV": -1.62, "by_charge_with_fermi_level_at_valence_band_top_eV": {"+3": -1.2, "−1": 0.35}}, "rev-vdW-DF2": {"program": "VASP, shifted towards our DFT code", "charge": -1, "energy_eV": -1.58}, "agreement": {"on_the_sign": "they agree", "spread_eV": 0.07, "spread_as_percent_of_the_mean_size": 4}}, "explaining_quantities": {"about": "These are for the first supercell, and the charges that came out stable, except those whose energy is only an estimate. Each functional relaxes from the last one's structure, and stops once it's predicted to gain under 8 meV more (16 in r²SCAN, after its first step), so distances may be a few hundredths of an Å off its own minimum, or still the last one's. One k-point can split bonds that should be equal, by as much as 6% for a soft centre in a narrow gap, and so a splitting of that size doesn't show a real distortion. A guest's move off its site may be false too. Orbitals are Kohn–Sham ones at the supercell's one k-point, which misses the band edges, and count from that functional's own valence-band top with no correction for the cell's charge, so they aren't transition levels. The nearest atoms needn't all be bonded.", "host_band_edges_on_r²SCAN's_structure_with_the_mean_potentials_aligned": {"r²SCAN": {"valence_band_top_eV": 0.0, "conduction_band_bottom_eV": 3.27}, "HSE06": {"valence_band_top_eV": -0.44, "conduction_band_bottom_eV": 3.41}}, "host_static_permittivity_in_r²SCAN_principal_values": [45.6, 101.4, 156.6], "r²SCAN": {"moments_and_shares": "within VASP's atomic spheres", "nearest_atoms_of_the_replaced_atom_Å": {"O": [2.51, 2.51, 2.51, 2.65, 2.83, 2.83, 3.01, 3.01]}, "by_charge": {"+1": {"nearest_atoms_Å": {"O": [2.71, 2.73, 2.79, 2.93, 2.94, 2.94, 3.01, 3.07, 3.14, 3.14, 3.33]}, "guest_off_its_site_Å": 0.26, "largest_move_of_a_host_atom_Å": 0.83, "the_cell's_moment_μB": 0, "highest_filled_orbital": {"eV": -0.1, "percent_on_the_guest": 0}, "lowest_empty_orbital": {"eV": 1.25, "percent_on_the_guest": 0}}, "-1": {"no_atom_moved_in_this_functional": true, "nearest_atoms_Å": {"O": [2.68, 2.79, 2.79, 2.84, 2.84, 2.94, 3.02, 3.03, 3.14, 3.26, 3.27, 3.28]}, "guest_off_its_site_Å": 0.29, "largest_move_of_a_host_atom_Å": 0.16, "the_cell's_moment_μB": 0, "highest_filled_orbital": {"eV": -0.23, "percent_on_the_guest": 0}, "lowest_empty_orbital": {"eV": 3.9, "percent_on_the_guest": 0}}}}, "HSE06": {"moments_and_shares": "Hirshfeld's and Voronoi's, in our DFT code", "nearest_atoms_of_the_replaced_atom_Å": {"O": [2.46, 2.5, 2.5, 2.69, 2.81, 2.81, 3.04, 3.04]}, "by_charge": {"+3": {"nearest_atoms_Å": {"O": [2.75, 2.76, 2.92, 2.94, 3.02, 3.02, 3.07, 3.12, 3.27]}, "guest_off_its_site_Å": 0.36, "largest_move_of_a_host_atom_Å": 0.88, "the_cell's_moment_μB": 0, "highest_filled_orbital": {"eV": -0.15, "percent_on_the_guest": 0}, "lowest_empty_orbital": {"eV": 2.26, "percent_on_the_guest": 0}}, "-1": {"nearest_atoms_Å": {"O": [2.69, 2.8, 2.8, 2.87, 2.87, 2.9, 2.98, 2.98, 3.17, 3.25, 3.27, 3.27]}, "guest_off_its_site_Å": 0.29, "largest_move_of_a_host_atom_Å": 0.16, "the_cell's_moment_μB": 0, "highest_filled_orbital": {"eV": -0.31, "percent_on_the_guest": 0}, "lowest_empty_orbital": {"eV": 4.55, "percent_on_the_guest": 0}}}}, "DD-RSH-CAM": {"moments_and_shares": "Hirshfeld's and Voronoi's, in our DFT code", "nearest_atoms_of_the_replaced_atom_Å": {"O": [2.39, 2.56, 2.56, 2.65, 2.72, 2.72]}, "by_charge": {"+3": {"nearest_atoms_Å": {"O": [2.67, 2.76, 2.77, 2.91, 2.93, 2.99, 3.02, 3.08, 3.14, 3.24, 3.33]}, "guest_off_its_site_Å": 0.39, "largest_move_of_a_host_atom_Å": 0.95, "the_cell's_moment_μB": 0, "highest_filled_orbital": {"eV": -0.21, "percent_on_the_guest": 0}, "lowest_empty_orbital": {"eV": 3.07, "percent_on_the_guest": 0}}, "-1": {"nearest_atoms_Å": {"O": [2.69, 2.83, 2.83, 2.86, 2.88, 2.89, 2.93, 2.93, 3.21, 3.25, 3.25, 3.26]}, "guest_off_its_site_Å": 0.32, "largest_move_of_a_host_atom_Å": 0.17, "the_cell's_moment_μB": 0, "highest_filled_orbital": {"eV": -0.4, "percent_on_the_guest": 0}, "lowest_empty_orbital": {"eV": 5.02, "percent_on_the_guest": 0}}}}}, "structure": {"host": {"relaxed_in": "r²SCAN", "relaxed_by": "our DFT code", "cell": {"a": 5.916, "b": 11.826, "c": 8.22}, "sites": [["Pb", "4g", 0.2027, 0.1301, 0], ["Pb", "4h", 0.1936, 0.1242, 0.5], ["Zr", "8i", 0.2397, 0.3762, 0.2504], ["O", "4e", 0, 0, 0.2963], ["O", "4f", 0, 0.5, 0.2687], ["O", "4g", 0.1987, 0.9032, 0], ["O", "4h", 0.2235, 0.8446, 0.5], ["O", "8i", 0.0328, 0.2382, 0.2205]], "starting_structure": "a measured one from the Crystallography Open Database"}, "defect_in_r²SCAN": {"supercell_vectors_Å": [[-5.916, 0.0, 8.22], [5.916, 0.0, 8.22], [0.0, 11.826, 0.0]], "the_16_nearest_atoms_from_the_guest_by_charge_Å": {"+1": [["O", -1.41, -1.49, -1.77], ["O", 0.24, 2.72, 0.06], ["O", 1.43, -1.4, 1.95], ["O", -2.92, 0.22, 0.02], ["O", 1.63, -1.59, -1.85], ["O", -1.19, 1.28, 2.37], ["O", -1.36, 1.42, -2.28], ["O", -1.65, -1.79, 1.87], ["O", 3.12, 0.37, 0.04], ["O", 1.68, 1.57, -2.15], ["O", -0.12, -3.33, 0.06], ["O", 1.73, 1.68, 2.39], ["Zr", -2.93, -0.02, -2.02], ["Zr", -2.91, -0.06, 2.06], ["Zr", 0.0, 2.93, -2.04], ["Zr", 0.09, -2.94, -2.02]], "-1": [["O", 0.21, 2.68, 0.0], ["O", -1.52, -1.53, -1.78], ["O", -1.52, -1.53, 1.78], ["O", 1.52, -1.45, 1.91], ["O", 1.52, -1.46, -1.91], ["O", -2.92, 0.34, 0.0], ["O", -1.29, 1.4, -2.35], ["O", -1.29, 1.41, 2.35], ["O", 3.12, 0.38, 0.0], ["O", -0.14, -3.25, 0.0], ["O", 1.68, 1.63, 2.29], ["O", 1.69, 1.63, -2.29], ["Zr", 0.09, -2.9, -2.05], ["Zr", 0.09, -2.9, 2.05], ["Zr", -2.94, 0.02, -2.03], ["Zr", -2.95, 0.02, 2.03]]}}}, "notes": {"on all the methods": ["The perfect crystal gains by a distortion that a defect or a carrier set off in another calculation, so it is probably unstable at 0 K. These numbers count from the undistorted form, and a state whose cell has taken up that distortion comes out too low.", "Charges from +3 to −1 were calculated, in a supercell of 80 atoms whose images lie 10.1 Å apart. There, at one mean-value k-point, away from Γ, VASP relaxed 107 defect structures with PBEsol, and then, with r²SCAN, the best at each charge that the defect held. A relaxation stops, often at its first step in the second functional, once it is predicted to gain under 4 meV more in the first or 8 meV in the second (16 after its first step), and that gain is counted. One that runs out of steps may have up to 50 meV left. The size correction (after Kumagai and Oba) uses a static permittivity of 46 to 157 by axis. Of the structures in PBEsol, 40 began from random distortions on the reported site, at charges of +3, +2, +1 and −1, and 28 of these came to no usable end. Where PBEsol left other forms near the best there, the lowest few were relaxed in r²SCAN too. Last, at +1, 16 in PBEsol began with two of the host's O atoms joined. That stage, with its finds carried to nearby charges, lowered the first supercell's own state by 1.20 eV at +3, 1.10 eV at +2 and 1.02 eV at +1. Since the first supercell's size can decide between close structures, one more of them, at a charge of +1, was relaxed in r²SCAN in a larger one too. No clearly lower state came of that. After all that, one more structure on the reported site was supplied, since other runs of ours suggested a lower state or a further stable charge. At +3 there was one from an earlier pass of this study, which only a hybrid had reached. That one was relaxed in r²SCAN in the first supercell and, if it was sound there, in the larger one, which decides. At +3 it gave no clearly lower state that is counted in r²SCAN. Each of two sites of Pb had its own search through the charges. The numbers here are for the site Pb2, on which the defect costs least in r²SCAN, to within 0.05 eV, at a charge of 0.", "The levels on the other site are only for information, and are from r²SCAN's energies in the first supercell, counted from HSE06's valence-band top. On Pb1 it costs 0.08 eV more in mid-gap, and has (0/−1) at 0.37 eV.", "Only the nearest neighbours are listed, so longer bonds may be left out.", "An element's sites are numbered in the order in which the structure lists them.", "Every value leaves out spin–orbit coupling, which in r²SCAN narrows the host's gap by 0.29 eV (9%).", "The host was relaxed with its symmetry kept. On a coarser k-mesh that both codes took, VASP's gap with the supercell's PAW files differs from our DFT code's in HSE06 by +0.016 eV (+0.4%), and in DD-RSH-CAM by +0.048 eV (+1.1%). The conduction-band bottom is set by our DFT code's gap, so depths below it from VASP's cells would change by as much against VASP's own.", "DD-RSH-CAM's share of exact exchange comes from the electronic permittivity in r²SCAN, and wasn't made self-consistent. Fitted to the screening in the random-phase approximation on r²SCAN's bands, its inverse range is 1.36 Å⁻¹.", "The search can still miss a lower structure. In 91 settled defects of a random sample, twelve further random starting structures at each charge that they held lowered the least energy at some Fermi level by over 0.1 eV in 11, in r²SCAN's first supercell. The median of those falls was 0.4 eV (17% of the gap), and the largest 1.9 eV. Counting unstable charges too, 27 of 424 states fell by over 0.1 eV. This record's values include no such further random structures.", "To scale any error here, 0.1 eV is 2.6% of this crystal's gap in HSE06. The tests and other runs of ours that the methods' notes cite mostly used earlier builds of the programs."], "on r²SCAN": ["Aligned by the mean electrostatic potential, HSE06's valence-band top lies 0.45 eV below r²SCAN's, and its conduction-band bottom 0.14 eV above r²SCAN's, whose gap is 3.27 eV with the supercell's settings. Unless it is said below, a deep level stays put while those edges move, so its depth changes by that edge's shift.", "With r²SCAN, VASP also relaxed the states that are stable or nearly so in a larger supercell, of 160 atoms whose images lie 14.4 Å apart, and corrected them likewise. That changed their energies by +0.10 eV at +1, +0.04 eV at 0 with the hole trapped and +0.02 eV at −1. The results include those changes, while the structures and the relaxation that follows a capture are the first cell's. Any other charge takes the change of the nearest one that was repeated without a trapped carrier. Counting from the valence-band top, the first cell alone gave (+1/−1) at 0.48 eV.", "The level (+1/−1) takes more than one electron at once, but there the charge 0 lies 0.10 eV higher with its hole self-trapped (and its self-interaction taken out), so near that a negative U isn't shown.", "At a charge of −1, it has 11 O at 2.68 to 3.27 Å, where Pb had 10 O at 2.49 to 3.46 Å, and lies 0.3 Å off the site. At a charge of +1, it has 10 O at 2.71 to 3.14 Å, where Pb had 8 O at 2.49 to 3.01 Å, and lies 0.3 Å off the site, and one O atom has moved 0.8 Å away from the defect's site.", "These energies put the crystal 34 meV per atom above its competing phases of other formulas, so it is taken as level with them, which narrows the chemical potentials' range or fixes them.", "The following capture's numbers are only for information, and aren't settled, since one of its two states is never stable. At a charge of 0 the defect can capture an electron from the conduction-band bottom, which frees 3.52 eV. The atoms then move, by 3.6 amu^½ Å in mass-weighted distance, and give 0.92 eV to phonons, so the emission peaks at 2.59 eV. Of that relaxation, 0.29 eV is the correction for the cell's size, mostly for the ions' polarisation beyond it. The motion and its forces are only those within the cell. By the forces that set off that motion, the phonons' mean energy is 50 meV, and so the Huang–Rhys factor is 18. That makes the band 0.51 eV wide at half its height in the cold, and 0.59 eV at 300 K. The two states' parabolas cross 1.8 eV up, which is the classical barrier to capture without light. Any error in HSE06's gap passes into these energies. This capture is at the level (0/−1), 0.34 eV above the valence-band top and 3.52 eV below the conduction-band bottom. That isn't among the levels above, since the state at a charge of 0 misses being stable by 0.10 eV where it comes nearest. In that state the hole traps itself. 28% of its orbital is on one Pb, with 51% in all on three O nearby. The Pb's 3 bonds to O, of 2.47 Å, shorten by 0.16 Å. The Pb moves 0.20 Å relative to those neighbours.", "These further numbers aren't settled. A state at a charge of +3 isn't counted, since this method can't put a further, loosely held hole on the same footing as the trapped first one. If it is counted, then by r²SCAN's own states, at +3, +2, +1 and −1, without the trapped one, (+3/−1) lies 0.55 eV above the valence-band top.", "With the Fermi level at the valence-band top, the formation energy is 0.81 eV at a charge of 0. By these runs that charge is never stable.", "O₂ is taken as no richer than at 1000 K and 1 bar, and all else is at 0 K. With the Fermi level less than 2.71 eV below the conduction-band bottom its energy is below zero, so it would form until it had pushed the Fermi level back.", "In such a compound of Pb, HSE06's gap may be too wide as well as too narrow, and the levels' depths err with it. The edges' error also passes into the formation energies of charged states, and of those with a shallow or localised carrier.", "The chemical potentials rest on energies at 0 K in r²SCAN, by our DFT code, of the elements, the host and any competing phases, each relaxed within its symmetry and searched for lower magnetic states in small cells. Those phases were picked from lists of known and predicted crystals by earlier calculations and learned potentials' estimates, so one may have been missed. Unmeasured cells that seem to be only the host with a little of the guest weren't counted.", "Between the charges +1 and −1 this K's Bader charge changes by only 0.01 e, so the carriers that make that difference probably lie mostly on the host's atoms.", "This K has no valence electron left to give once the defect's charge is −1, so at +1 the further holes are on the host's atoms."], "on HSE06": ["Our DFT code then relaxed the perfect cell and seven of the defect's structures in HSE06, on the same lattice. The perfect cell's atoms moved by up to 0.05 Å, which gained 0.08 eV, and the defect's structures were given the same moves beforehand. The valence-band top and the gap of 3.92 eV are HSE06's by our DFT code for the crystal's own cell, whose atoms were relaxed likewise, but on a k-mesh and with its symmetry kept. That widened the gap by 0.07 eV.", "At each structure's end our DFT code searched for a lower electronic state, with the net spin free. The atoms were held in that search, so it can miss a state that is lower only once they have moved. For the states that count it found none more than 0.03 eV lower.", "At a charge of +3 the defect was also relaxed from the structure and spin that it has in DD-RSH-CAM, which gave no clearly lower state that it holds tightly. Last, this hybrid relaxed the defect straight from each supplied structure. At +3 that gave no clearly lower state that is counted.", "With r²SCAN, VASP also relaxed the states that are stable or nearly so in a larger supercell, of 160 atoms whose images lie 14.4 Å apart, and corrected them likewise. That changed their energies by +0.10 eV at +1, +0.04 eV at 0 and +0.02 eV at −1. HSE06 wasn't run in that cell, and its energies at those charges are given the same changes. Any other charge takes the change of the nearest one that was repeated without a trapped carrier. Where its own hole is spread and not trapped, that state takes the change of the one without it. But the hybrid's state takes +0.50 eV at +3 instead, which is r²SCAN's change for another of its structures or spins.", "As the Fermi level rises through the gap, the defect's charge goes from +3 to −1. (+3/−1) lies 0.39 eV above the valence-band top and 3.54 eV below the conduction-band bottom. It takes more than one electron at once (negative U), and there the charge +2 lies 0.17 eV higher, +1 lies 0.08 eV higher and 0 lies 0.30 eV higher.", "Counting from the valence-band top, the study from r²SCAN's energies, in HSE06's gap of 3.85 eV on r²SCAN's structure, has (+1/−1) at 0.44 eV.", "At a charge of −1, it has 12 O at 2.69 to 3.27 Å, where Pb had 11 O at 2.45 to 3.47 Å, and lies 0.3 Å off the site.", "At a charge of +1 it can rearrange, but the best such structure that was found misses being stable by 0.08 eV where it comes nearest: it has 11 O at 2.74 to 3.30 Å, where Pb had 8 O at 2.45 to 3.29 Å, and lies 0.3 Å off the site, and one O atom has moved 0.9 Å away from the defect's site.", "The defect's own relaxation in HSE06 gained 0.10 eV at +3, 0.09 eV at +2, 0.06 eV at +1, 0.02 eV at 0 and 0.01 eV at −1.", "In such a compound of Pb, HSE06's gap may be too wide as well as too narrow, and the levels' depths err with it.", "This K has no valence electron left to give once the defect's charge is −1, so at +3 the further holes are on the host's atoms."], "on DD-RSH-CAM": ["Our DFT code then relaxed the perfect cell and seven of the defect's structures in DD-RSH-CAM, on the same lattice. The perfect cell's atoms moved by up to 0.17 Å, which gained 0.35 eV, and the defect's structures were given the same moves beforehand. The valence-band top and the gap of 4.42 eV are DD-RSH-CAM's by our DFT code for the crystal's own cell, whose atoms were relaxed likewise, but on a k-mesh and with its symmetry kept. That widened the gap by 0.08 eV. DD-RSH-CAM's share of exact exchange falls from 100% at short range to 18% at long range, which is the inverse of the crystal's electronic permittivity, and is half way between at 0.4 Å. Where a band edge is made of d levels whose shell isn't full, DD-RSH-CAM's gap can be far too wide: by 1 to 3 eV in the monoxides from MnO to NiO (Liu et al., 2020, J. Phys.: Condens. Matter 32, 015502). In our tests it is 0.7 eV too wide in TiO₂, whose shell is empty, and in LiCoO₂, whose cobalt has no moment, it is 6.5 eV where HSE06 gives 4.2.", "At each structure's end our DFT code searched for a lower electronic state, with the net spin free. The atoms were held in that search, so it can miss a state that is lower only once they have moved. For the states that count it found none more than 0.03 eV lower.", "At a charge of +3 the defect was also relaxed from the structure and spin that it has in HSE06, which gave no clearly lower state that it holds tightly. Last, this hybrid relaxed the defect straight from each supplied structure. At +3 that gave no clearly lower state that is counted.", "With r²SCAN, VASP also relaxed the states that are stable or nearly so in a larger supercell, of 160 atoms whose images lie 14.4 Å apart, and corrected them likewise. That changed their energies by +0.10 eV at +1, +0.04 eV at 0 and +0.02 eV at −1. DD-RSH-CAM wasn't run in that cell, and its energies at those charges are given the same changes. Any other charge takes the change of the nearest one that was repeated without a trapped carrier. Where its own hole is spread and not trapped, that state takes the change of the one without it. But the hybrid's state takes +0.50 eV at +3 instead, which is r²SCAN's change for another of its structures or spins.", "As the Fermi level rises through the gap, the defect's charge goes from +3 to −1. (+3/−1) lies 0.67 eV above the valence-band top and 3.75 eV below the conduction-band bottom. It takes more than one electron at once (negative U), and there the charge +2 lies 0.22 eV higher, +1 lies 0.15 eV higher and 0 lies 0.31 eV higher.", "Counting from the valence-band top, the study from r²SCAN's energies, in HSE06's gap of 3.9 eV, has (+1/−1) at 0.44 eV. That puts (+1/−1) 3.42 eV below HSE06's conduction-band bottom.", "At a charge of −1, it has 12 O at 2.69 to 3.26 Å, where Pb had 9 O at 2.38 to 3.44 Å, and lies 0.3 Å off the site. At a charge of +3, it has 10 O at 2.67 to 3.24 Å, where Pb had 7 O at 2.38 to 3.12 Å, and lies 0.4 Å off the site, and 3 O atoms have moved 0.8 to 0.9 Å off their sites.", "At a charge of +1 it can rearrange, but the best such structure that was found misses being stable by 0.15 eV where it comes nearest: it has 11 O at 2.77 to 3.27 Å, where Pb had 7 O at 2.38 to 3.34 Å, and lies 0.3 Å off the site, and one O atom has moved 0.9 Å away from the defect's site.", "The defect's own relaxation in DD-RSH-CAM gained 0.55 eV at +3, 0.44 eV at +2, 0.36 eV at +1, 0.09 eV at 0 and 0.03 eV at −1.", "The following capture's numbers are only for information, and aren't settled, since one of its two states isn't counted as stable. At a charge of 0 the defect can capture an electron from the conduction-band bottom, which frees 4.06 eV. The atoms then move, by 3.9 amu^½ Å in mass-weighted distance, and give 1.07 eV to phonons, so the emission peaks at 2.99 eV. Of that relaxation, 0.25 eV is the correction for the cell's size, mostly for the ions' polarisation beyond it. The motion and its forces are only those within the cell. By the forces that set off that motion, the phonons' mean energy is 51 meV, and so the Huang–Rhys factor is 21. That makes the band 0.55 eV wide at half its height in the cold, and 0.63 eV at 300 K. The two states' parabolas cross 2.1 eV up, which is the classical barrier to capture without light. Any error in DD-RSH-CAM's gap passes into these energies. This capture is at the level (0/−1), 0.36 eV above the valence-band top and 4.06 eV below the conduction-band bottom. That isn't among the levels above, since the state at a charge of 0 misses being stable by 0.31 eV where it comes nearest. In that state, with one unpaired electron and 88% of the atoms' spin on three O and one Pb, it has 11 O at 2.71 to 3.26 Å, where Pb had 8 O at 2.38 to 3.44 Å, and lies 0.3 Å off the site.", "This K has no valence electron left to give once the defect's charge is −1, so at +3 the further holes are on the host's atoms."]}, "run_times": ["HSE06 single point, with a search for lower states, in our DFT code (80 atoms): 17 s on one H100.", "HSE06 relaxation, with a search for lower states, in our DFT code (80 atoms): 17 s on one H200.", "HSE06 band edges of the host in our DFT code (40 atoms): 43 s on 16 vCPUs (AMD EPYC).", "HSE06 relaxation of the host's own cell in our DFT code (40 atoms): 519 s on 8 vCPUs (Intel Xeon).", "HSE06 band edges of the host in our DFT code (40 atoms): 272 s on 8 vCPUs (Intel Xeon).", "HSE06 relaxation, with a search for lower states, in our DFT code, 7 runs (80 atoms): 814 to 5,391 s each on 8 vCPUs (AMD EPYC, Intel Xeon).", "DD-RSH-CAM single point, with a search for lower states, in our DFT code, 2 runs (80 atoms): 318 to 790 s each on 8 vCPUs (AMD EPYC, Intel Xeon).", "DD-RSH-CAM relaxation, with a search for lower states, in our DFT code, 9 runs (80 atoms): 965 to 4,968 s each on 8 vCPUs (AMD EPYC, Intel Xeon).", "DD-RSH-CAM band edges of the host in our DFT code (40 atoms): 105 s on 16 vCPUs (AMD EPYC).", "DD-RSH-CAM relaxation of the host's own cell in our DFT code (40 atoms): 431 s on 8 vCPUs (AMD EPYC).", "DD-RSH-CAM band edges of the host in our DFT code (40 atoms): 444 s on 8 vCPUs (Intel Xeon).", "HSE06 single point of a reference in our DFT code, 2 runs (1 atoms): 16 to 18 s each on 8 vCPUs (AMD EPYC).", "r²SCAN single point, with a search for lower states, in our DFT code, 3 runs (80 atoms): 80 to 208 s each on 8 vCPUs (AMD EPYC, Intel Xeon).", "r²SCAN single point of a reference in our DFT code, 2 runs (1 atoms): 4 s each on 8 vCPUs (AMD EPYC)."]}